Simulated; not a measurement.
{"formula": "Sb2TeI", "space_group": "R-3m", "property": "refractive index and optical absorption", "method": {"name": "r²SCAN+rVV10 by independent particles, moved to HSE06's gap, without excitons, local fields, phonons or spin–orbit coupling", "program": "dft", "known_error": "In our test on PbTe, whose gap spin–orbit coupling nearly closes, this method falsely made it a solar cell of 28% efficiency."}, "notes": ["Coordinates of k are in the reciprocal axes of the conventional cell.", "The remaining notes are on the crystal's structure and ground state.", "The ground state's two gaps alone don't show whether spin–orbit coupling has inverted the bands.", "Without spin–orbit coupling, a narrow gap in r²SCAN+rVV10 of a compound of Sb, Te, Hg or Tl can be too wide as well as too narrow.", "With spin–orbit coupling a gap in r²SCAN+rVV10 is usually too narrow, unless the bands are inverted, so it needn't be nearer the real one than the gap without."], "caution": "Some of these results are doubtful; see the notes after them.", "values": {"refractive_index_at_long_wavelengths": 4.2, "electronic_permittivity": 17.6, "refractive_index_at_589_nm": 4.31, "refractive_index_at_589_nm_by_polarisation": {"across c": 4.48, "along c": 3.97}, "birefringence_at_long_wavelengths": 0.27, "birefringence_at_589_nm": 0.51, "abbe_number": null, "onset_of_direct_absorption_at_1_per_μm_eV": 0.66, "onset_above_band_gap_eV": 0.16, "onset_of_direct_absorption_at_10_per_μm_eV": 0.98, "direct_absorption_at_589_nm_per_μm": 29, "efficiency_of_an_ideal_solar_cell_0.5_μm_thick_by_direct_absorption_percent": 13.9}, "structure": {"cell": {"a": 4.233, "c": 55.56}, "sites": [["Sb", "6c", 0, 0, 0.0588], ["Sb", "6c", 0, 0, 0.1807], ["Te", "6c", 0, 0, 0.305], ["I", "6c", 0, 0, 0.4293]], "relaxed_in": "r²SCAN+rVV10", "starting_structure": "a calculated one, made by putting other elements into a structure from the Materials Project or the Crystallography Open Database and relaxing it with the learned potential PET-OMat"}, "ground_state": {"method": "r²SCAN+rVV10", "program": "dft", "energy_above_hull_meV_per_atom": 25, "magnetic_order": "none"}, "notes_on_the_results": {"notes": ["Spin–orbit coupling takes much of HSE06's gap, so this spectrum, which lacks it, may be far from the real one.", "Every transition is moved up by 0.14 eV, which makes the least direct gap 0.50 eV, as in HSE06. That is also its band gap.", "The transition across r²SCAN+rVV10's least direct gap, at the zone-boundary point k = (0, 0, 1.5), is weak: its Kane energy 2|p|²/m is 0.71 eV, as a mean over polarisations (0.00 across c and 2.1 along c). The first transition at that point whose mean Kane energy is 1 eV or more lies 0.35 eV higher.", "Some polarisation reaches 1 per μm at 0.55 eV, and at 0.69 eV all of them do, a spread of 0.14 eV. By axis, it is first reached at 0.69 eV across c and 0.55 eV along c.", "Up to 8 eV, the mean ε₂, smoothed by 0.1 eV, has a peak of 24 at 3.0 eV.", "Light of 589 nm lies above the direct gap, so the index there is the real part of a complex one, which we haven't tested and which can change fast with the wavelength. The mean index doesn't rise from 656 nm to 486, where it is 4.44 and 4.41, so it has no Abbe number.", "Sunlight (AM1.5G) offers 66.7 mA/cm² above the band gap of 0.50 eV, of which a film 500 nm thick on a mirror, with no reflection at its front, absorbs 62.6. With only the radiative loss of a perfect absorber with that gap, a film's efficiency would be 13.9%.", "Local fields would lower the index and the absorption most for light polarised perpendicular to its layers. In our tests on four layered semiconductors, that index less the one within the layers was 0.2 to 0.6 too high, so a large birefringence may be half the real one, and a small one many times too small or of the wrong sign. If p, d or f levels of Sb, Te and I form a band edge, spin–orbit coupling mixes them, which can brighten a weak or forbidden transition, though not one that parity forbids, and can shrink the spread between polarisations.", "Spin–orbit coupling, which is left out, narrows the least direct gap by 0.33 eV, and may move the onsets by as much. A solar cell's efficiency could be far from this one.", "Spin–orbit coupling may invert these bands, which would make this spectrum's edge false.", "The onsets share the error of HSE06's gap. In our tests on 27 semiconductors to which it gave under 1 eV, HSE06 missed the measured gap by 0.2 eV on average.", "The remaining notes are on the crystal's structure and ground state.", "The crystal's relaxation moved far from the starting structure."]}, "run_times": {"this_property": ["HSE06 single point with band energies (8 atoms, 64 k-points, bands at 5 k-points): 32 s on 16 vCPUs (AMD EPYC).", "r²SCAN+rVV10 single point with independent-particle optics, 2 runs (8 atoms, 169 k-points): 30 s (1 k-point for the optics, 12 empty bands) and 2.5 min (50 empty bands, k·p interpolation between the k-points) on 4 vCPUs.", "Together these used 21 vCPU-minutes."]}}